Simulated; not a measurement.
{"formula": "LiLa2RuO6", "space_group": "P2_1/c", "property": "lattice thermal conductivity", "of": {"temperature_K": 600}, "method": {"name": "the phonons' Boltzmann equation with three-phonon, four-phonon and isotope scattering but none by spins, and wave-like tunnelling between branches, on forces from r²SCAN", "program": "The DFT code, phono3py 4.13 and FourPhonon 1.3, with our own scripts for the force constants", "known_error": "In our tests near 300 K, some in PBEsol, crystals that were too anharmonic for this method or had imaginary modes came out at 0.3 to 4 times the measured value."}, "notes": ["Wavevectors q are in the reciprocal axes of the conventional cell.", "The remaining notes are on the crystal's structure and ground state.", "r²SCAN can choose the wrong magnetic order, or give one to a crystal that really has none."], "caution": "Some of these results are doubtful; see the notes after them.", "structure": {"cell": {"a": 5.548, "b": 5.648, "c": 9.599, "beta": 125.25}, "sites": [["Li", "2a", 0, 0, 0], ["La", "4e", 0.2404, 0.047, 0.7489], ["Ru", "2d", 0.5, 0, 0.5], ["O", "4e", 0.1769, 0.1981, 0.4589], ["O", "4e", 0.2604, 0.7184, 0.4565], ["O", "4e", 0.338, 0.0195, 0.2582]], "relaxed_in": "r²SCAN", "starting_structure": "a measured one from the Crystallography Open Database"}, "values": {"conductivity_W_per_m_K": null}, "ground_state": {"method": "r²SCAN", "program": "dft", "energy_above_hull_meV_per_atom": 0, "magnetic_order": "antiferromagnetic"}, "notes_on_the_results": {"notes": ["The conductivity isn't settled, since at 600 K the calculated widths of its phonons are on average 8.3% of their frequencies, and we trust this perturbation theory only up to 8%. The fitted force constants give no imaginary phonon.", "The solution itself came to 1.87 W/(m K), as a mean over directions. That and the figures below may be far off, and count as no values. In our tests, crystals that were too anharmonic mostly came out at 0.4 to 0.9 times their measured conductivities, but CuI at 4 times. The force constants were fitted to the forces in 36 randomly displaced supercells, with Born charges found by perturbation theory with PBEsol+U, on the crystal as relaxed in that, with a U of 3.5 eV on Ru.", "By direction, the solution came to 1.95 W/(m K) along a, 1.47 along b and 2.03 along c, and its principal values are 1.47, 1.93 and 2.20. The lowest lies along b.", "The forces are those of the antiferromagnetic state that was calculated, at 0 K. Its spins then have less symmetry than the crystal, so the fit averages the force constants over their domains, and misses the harmonic forces by 0.3%. Heat that the spins carry is left out, and so is their scattering of phonons. That scattering would lower the lattice's part, above all where the spins are disordered. In our test at 300 K, MnF₂, MnO and MnTe, and NiO and Fe₂O₃ with a U, came out at 0.7 to 1.4 times their measured conductivities, but Cr₂O₃ at 3.4 times.", "The heat capacity is 3.17 MJ/(m³ K). In displacements as large as classical thermal motion's, the cubic forces are 22% of the harmonic ones. The strongest bonds set that figure, which says little of a loosely held atom. Over all the modes, most of which carry little heat, the phonons' widths are on average 8.3% of their frequencies. Four-phonon collisions make 10% of the scattering of those that carry the heat.", "Half of the heat is carried by phonons below 47 cm⁻¹, and nine tenths below 138, in a spectrum that reaches 681. Half is carried by free paths of over 18 nm, in modes that hold 0.39% of the heat capacity. Half is carried by phonons that are faster than 2.8 km/s, and half by those that live longer than 5.8 ps. These medians follow whichever modes still carry the heat, so more scattering can raise them.", "By frequency, in steps of 50 cm⁻¹ from zero, the shares of the heat are 54, 32, 5, 1, 1, 0, 1, 1, 0 and 1%, with 5% above 500. By branch, counted from the lowest at each wavevector, the first 6 carry 24, 31, 25, 2, 2 and 1%, and the other 54 together 15%.", "These are the 8 modes with the largest shares of the heat on this mesh of 315 wavevectors, each with its number of equivalent wavevectors, its frequency, speed and lifetime, and their joint share: branch 3 at q = (1/9, 0, −1/5), ×2, 43 cm⁻¹, 5.3 km/s, 12 ps, 4.6%; branch 3 at q = (1/9, 0, 0), ×2, 46 cm⁻¹, 5.3 km/s, 11 ps, 4.5%; branch 3 at q = (0, 0, 1/5), ×2, 46 cm⁻¹, 5.2 km/s, 9.7 ps, 3.8%; branch 2 at q = (0, 1/7, 0), ×2, 28 cm⁻¹, 3.2 km/s, 21 ps, 3.6%; branch 2 at q = (0, 0, 1/5), ×2, 29 cm⁻¹, 3.2 km/s, 20 ps, 3.0%; branch 1 at q = (0, 0, 1/5), ×2, 28 cm⁻¹, 3.2 km/s, 18 ps, 2.6%; branch 2 at q = (1/9, 1/7, −1/5), ×4, 35 cm⁻¹, 3.0 km/s, 11 ps, 2.5%; branch 2 at q = (1/9, 0, −1/5), ×2, 24 cm⁻¹, 3.1 km/s, 18 ps, 2.3%. The modes nearest Γ also stand for the longer waves that the mesh misses, so their shares, and those of the lowest frequencies, depend on the mesh.", "It would be 9% higher without four-phonon scattering, the same with one isotope of each element, and the same by relaxation times, which treat every collision as resisting the flow. Tunnelling between modes gives 30% of it, or 0.55 W/(m K), which is left out of the shares of the heat above. Our own correction for the longest sound waves, which phono3py's mesh samples poorly, gives 14% of the conductivity. In grains of 100 nm, whose walls scatter every phonon, it is 1.59 W/(m K), or 85% as much. That includes 0.55 W/(m K) of tunnelling, which was calculated again with the walls' scattering added to the modes' widths. Of the heat in those grains, tunnelling aside, half is carried below 53 cm⁻¹ and nine tenths below 264, and the lowest three branches carry 75%. With tunnelling, the conductivity within such a grain is 1.66 W/(m K) along a, 1.31 along b and 1.70 along c. Tunnelling isn't calculated again for the mean values without four-phonon scattering and with one isotope of each element, but is held at 0.55 W/(m K).", "By the fitted force constants, the lowest optical mode at Γ is 76 cm⁻¹, with 85% of its kinetic energy on La; and the lowest mode of the waves that double the cell, at q = (1/2, 1/2, 1/2), is 58 cm⁻¹, with 82% of its kinetic energy on La. A mode can be low because its atoms are heavy, so these shares needn't show which atom is held most loosely.", "At 600 K its phonons are strongly damped. Heat then also shifts their frequencies, which is left out, and can change the value by a third or more.", "A separate calculation of its harmonic spectrum, by frozen waves, found no imaginary mode at its own wavevectors.", "The remaining notes are on the crystal's structure and ground state.", "Without a U, the gap in r²SCAN of a compound with moments on an open d shell can be several times too narrow.", "The ground state leaves out spin–orbit coupling, which is strong on Ru, and can change or remove the moments, and with them the order and any gap."]}, "run_times": {"this_property": ["Drawing of randomly displaced supercells: 3 s on 4 vCPUs (AMD EPYC).", "r²SCAN single point, 40 runs (spin-polarised): from 33 s (120 atoms, 4 k-points) to 2.9 min (200 atoms, 2×2×2 k-mesh) on 16 vCPUs (AMD EPYC), summing to 49 min.", "PBEsol+U single point, 2 runs (40 atoms, spin-polarised): 14 s (16 k-points) and 37 s (90 k-points) on 16 vCPUs (AMD EPYC).", "PBEsol+U relaxation (40 atoms, 16 k-points, spin-polarised, 6 steps): 24 s on 16 vCPUs (AMD EPYC).", "PBEsol+U single point with band energies, 2 runs (40 atoms, 90 k-points, spin-polarised): 51 s (bands at 34 k-points) and 59 s (bands at 89 k-points) on 16 vCPUs (AMD EPYC).", "PBEsol+U DFPT permittivity and Born charges with their ground state (40 atoms, 48 k-points, further k-points of its own for the field's response, spin-polarised): 2.4 min on 16 vCPUs (AMD EPYC).", "phono3py and FourPhonon, phonon Boltzmann transport with three-phonon scattering and randomly sampled four-phonon processes, after a fit of force constants to given forces (20 atoms, 315 three-phonon q-points): 6.1 min on 16 vCPUs (AMD EPYC).", "Together these used 16 vCPU-hours."]}}